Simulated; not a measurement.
{"formula": "Bi3TeBr7", "space_group": "P3m1", "property": "orbital make-up of the electronic states", "method": {"name": "r²SCAN+rVV10, with Löwdin's projections of the states", "program": "our DFT code", "known_error": "In our tests on 61 crystals, our DFT code and VASP agreed within 0.05 eV on a centre and 1 point on a share nine times in ten, but another choice of orbitals often changes a share by 10 to 60% of itself, and typically moves a centre by 0.1 eV, or by 0.3 for an early metal's d and 0.7 for a metal's p."}, "notes": ["Our DFT code projects the states on free atoms' orbitals, made orthogonal by Löwdin's method, and our own script averages over energy, so counts and shares are approximate.", "A shell's centre is the mean energy of the middle 80% of its filled states, over all its element's atoms, and its marks are the means around their 10% and 90% points. Its count includes its share of the bonds, so a formally empty shell has one too.", "Energies are from the valence-band top, and states are counted down to −17 eV. A shell may have gaps between its marks, so its centre is a mean and needn't be a level. Weight in a distant band can pull a mark far out, and the centre too.", "The shares of the highest filled and the lowest empty state are means over any states that are degenerate with them. Those within 0.3 eV can differ, since a flatter band nearby can outweigh that state.", "The rest of the states lies in shells that aren't named, such as most elements' outer s, or in no orbital, as between the atoms.", "These states are calculated without spin–orbit coupling, which would split Bi 6p, Br 4p and Te 5p.", "The remaining notes are on the crystal's structure and ground state.", "Without spin–orbit coupling, the gap in r²SCAN+rVV10 of a compound of Pb, Bi or Po can be far wider than the real one, as it is in PbTe and Bi₂Te₃.", "With spin–orbit coupling a gap in r²SCAN+rVV10 is usually too narrow, so it needn't be nearer the real one than the gap without."], "values": {"filled_shells": {"Bi 6s": {"electrons_per_atom": 2.0, "centre_eV": -9.75, "lower_mark_eV": -12.6, "upper_mark_eV": -3.3}, "Bi 6p": {"electrons_per_atom": 2.1, "centre_eV": null, "lower_mark_eV": null, "upper_mark_eV": -1.6}, "Te 5s": {"electrons_per_atom": 1.9, "centre_eV": -9.76, "lower_mark_eV": -11.2, "upper_mark_eV": -6.8}, "Te 5p": {"electrons_per_atom": 4.2, "centre_eV": -1.21, "lower_mark_eV": -4.2, "upper_mark_eV": -0.2}, "Br 4p": {"electrons_per_atom": 5.4, "centre_eV": -1.92, "lower_mark_eV": -3.6, "upper_mark_eV": -0.8}}, "shares_within_0.3_eV_of_the_valence_band_top_percent": {"Br 4p": 50, "Te 5p": 35, "Bi 6s": 9, "Bi 6p": 5, "the rest": 1}, "shares_within_0.3_eV_of_the_conduction_band_bottom_percent": {"Bi 6p": 67, "Br 4p": 17, "Te 5p": 4, "Te 5s": 2, "the rest": 10}, "shares_of_the_highest_filled_state_percent": {"Br 4p": 51, "Te 5p": 36, "Bi 6s": 9, "Bi 6p": 4, "the rest": 1}, "shares_of_the_lowest_empty_state_percent": {"Bi 6p": 68, "Br 4p": 16, "Te 5s": 2, "Te 5p": 1, "the rest": 12}}, "structure": {"cell": {"a": 8.311, "c": 6.489}, "sites": [["Bi", "3d", 0.1639, 0.8361, 0], ["Te", "1a", 0, 0, 0.287], ["Br", "1b", "1/3", "2/3", 0.714], ["Br", "3d", 0.4982, 0.5018, 0.2456], ["Br", "3d", 0.8328, 0.1672, 0.7471]], "relaxed_in": "r²SCAN+rVV10", "starting_structure": "a calculated one, made by putting other elements into a structure from the Materials Project or the Crystallography Open Database and relaxing it with the learned potential PET-OMat"}, "ground_state": {"method": "r²SCAN+rVV10", "program": "our DFT code", "energy_above_hull_meV_per_atom": 14, "magnetic_order": "none"}, "notes_on_the_results": {"notes": ["Part of Bi 6p lies far down, among the s bands, which pull its lower mark down to −11.3 eV, and can pull its centre too, which comes out at −3.72 eV, so neither is given as a value."]}, "run_times": {"this_property": ["Our DFT code, r²SCAN+rVV10 single point with density of states (11 atoms, 4×4×4 k-mesh, 576-point k-mesh for the density of states): 17 s on 16 vCPUs (AMD EPYC)."]}}